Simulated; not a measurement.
{"formula": "GaAs", "space_group": "F-43m", "property": "point defect", "of": {"defect": "B on Ga's site"}, "method": {"name": "r²SCAN supercell at one k-point, searched from several starting structures in PBEsol, corrected for its size, and set against HSE06's band edges, with the energies of the states that are stable or nearly so from a larger supercell of 128 atoms", "program": "VASP 6.6.1, with our DFT code for the band edges and the permittivity, and pydefect 0.10.1 for the correction", "known_error": "This sort of defect wasn't checked systematically, but donors' levels deeper than 0.1 eV were 0.4 eV from measured ones on average, and anion vacancies' 0.6 eV; formation energies were 0.5 eV off for Schottky and Frenkel pairs, nearly all in halides, and a like calculation of neutral oxygen vacancies was 0.8 eV off; those tests had no larger supercell."}, "notes": ["An electron that might trap itself beside it wasn't sought. Only the nearest neighbours are listed, so longer bonds may be left out."], "caution": "Some of these results are doubtful; see the notes after them.", "structure": {"cell": {"a": 5.666}, "sites": [["Ga", "4a", 0, 0, 0], ["As", "4c", 0.25, 0.25, 0.25]], "relaxed_in": "r²SCAN", "starting_structure": "a measured one from the Crystallography Open Database"}, "values": {"host_band_gap_eV": 1.35, "stable_charges": [0], "transition_levels": [], "formation_energy_with_fermi_level_at_valence_band_top_eV": {"0": 1.05, "-1": 3.06}, "formation_energy_with_fermi_level_in_mid_gap_eV": 1.05, "growth_for_these_energies": {"favours_the_defect": "most", "chemical_potentials_from_elements_at_0_K_eV": {"B": -0.24, "Ga": -0.91}, "in_equilibrium_with": ["elemental As", "solid B₆As from the Materials Project"]}}, "ground_state": {"method": "r²SCAN", "program": "our DFT code", "energy_above_hull_meV_per_atom": 0, "magnetic_order": "none"}, "notes_on_the_results": {"notes": ["Charges from +2 to −4 were calculated, in a supercell of 54 atoms whose images lie 12.0 Å apart. There, at one mean-value k-point, away from Γ, VASP relaxed 24 defect structures with PBEsol, and then, with r²SCAN, the best at each charge that the defect held. A relaxation stops, often at its first step in the second functional, once it is predicted to gain under 4 meV more in the first or 8 meV in the second, and that gain is counted. One that runs out of steps may have up to 50 meV left. The size correction (after Kumagai and Oba) uses a static permittivity of 13.6.", "Aligned by the mean electrostatic potential, HSE06's valence-band top lies 0.16 eV below r²SCAN's, and its conduction-band bottom 0.25 eV above r²SCAN's, whose gap is 0.94 eV with the supercell's settings. Unless it is said below, a deep level stays put while those edges move, so its depth changes by that edge's shift.", "With r²SCAN, VASP also relaxed the states that are stable or nearly so in a larger supercell, of 128 atoms whose images lie 16.0 Å apart, and corrected them likewise. That changed their energies by −0.11 eV at 0. The results include those changes, while the structures and any other state's energy are the first cell's. Counting from the valence-band top, the first cell alone gave no level in the gap. A still larger cell might move the formation energy by up to as much again, either way.", "The defect is neutral at every Fermi level, with no level in the gap.", "At a charge of 0, it has 4 As at 2.18 Å, where Ga had 4 As at 2.45 Å.", "These numbers aren't settled, and are only for information. With the Fermi level at the valence-band top, the formation energy came out at 8.16 eV at a charge of −3 and 10.41 eV at −4.", "With the Fermi level at the valence-band top, the formation energy is 5.54 eV at a charge of −2. By these runs that charge is never stable, and in a larger cell the defect may not keep it.", "The functionals r²SCAN, HSE06 and DD-RSH-CAM agree that this defect stays neutral, with no donor or acceptor level. These results aren't independent: each hybrid starts from r²SCAN's structures and spins and tries no other charge, and r²SCAN takes HSE06's band edges.", "Across a series of dopants on Ga's site in this crystal, r²SCAN, HSE06 and DD-RSH-CAM mostly agree on the trend of the levels that all three give as values. Among 19 dopants, 142 pairs of those levels have the same charges and lie at least 5% of the gap apart in some functional, and all three put 128 of these pairs in the same order. That leaves out any level that one of them doesn't settle, on which they may agree less. On whether a dopant can turn positive, negative, both or neither anywhere in the gap, they agree for 26 of the 29 whose stable charges all three give.", "The remaining notes are on the crystal's structure and ground state.", "At its size, the gap in r²SCAN is typically 20 to 40% too narrow, by our tests, and can be under half the real one."]}, "run_times": {"this_property": ["Our DFT code, r²SCAN single point (2 atoms, 6×6×6 k-mesh): 3 s on 4 vCPUs (AMD EPYC).", "Our DFT code, HSE06 single point with band energies (2 atoms, 7×7×7 k-mesh, bands at 1 k-point): 8 s on 16 vCPUs (AMD EPYC).", "Our DFT code, r²SCAN single point with band energies (2 atoms, 7×7×7 k-mesh, bands at 4 k-points): 4 s on 4 vCPUs (AMD EPYC).", "Our DFT code, r²SCAN DFPT Γ-point phonons, permittivity and Born charges with their ground state (2 atoms, 8×8×8 k-mesh, further k-points of its own for the field's response): 16 s on 4 vCPUs (Intel Xeon).", "pydefect, finite-size charge corrections, 25 runs: 2 to 3 s each on 4 vCPUs, summing to 51 s.", "Its runs, timed or not, include those on the perfect crystal, and any on an element, but not those behind its hull of competing phases."]}}